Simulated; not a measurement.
{"formula": "Ca2Au5Ga2", "space_group": "P4/mmm", "property": "plasma frequency and Fermi velocity", "method": {"name": "r²SCAN", "program": "The DFT code and BoltzTraP2 26.3.1", "known_error": "In our tests on 28 metals, its plasma frequencies missed the measured ones by 13% in the median and were mostly too high, most of all in the magnets Fe and FeSn, at 1.7 and 2.6 times the measured."}, "notes": ["BoltzTraP2 interpolated the bands from 726 irreducible k-points. The sums over the Fermi surface are at 300 K, without spin–orbit coupling. The plasma frequency is Drude's, unscreened. All electrons are taken to have one mean free path λ, which isn't calculated. Correlations that make electrons heavier are left out."], "values": {"plasma_frequency_eV": 6.0, "rms_fermi_velocity_1e5_m_per_s": 9.22, "resistivity_times_mean_free_path_1e-16_ohm_m2": 13.3, "lowest_plasma_frequency_eV": 4.66, "highest_plasma_frequency_eV": 6.57, "resistivity_times_mean_free_path_along_best_axis_1e-16_ohm_m2": 11.2, "resistivity_times_mean_free_path_along_worst_axis_1e-16_ohm_m2": 21.2}, "structure": {"cell": {"a": 4.468, "c": 9.04}, "sites": [["Ca", "1a", 0, 0, 0], ["Ca", "1b", 0, 0, 0.5], ["Au", "1c", 0.5, 0.5, 0], ["Au", "4i", 0, 0.5, 0.2257], ["Ga", "2h", 0.5, 0.5, 0.3624]], "relaxed_in": "r²SCAN", "starting_structure": "a calculated one from the Alexandria database"}, "ground_state": {"method": "r²SCAN", "program": "dft", "energy_above_hull_meV_per_atom": 60, "magnetic_order": "none"}, "notes_on_the_results": {"notes": ["The plasma frequency is 6.57 eV in the ab plane and 4.66 along c, with a root mean square of 6.00. On their own k-mesh, these sums have 0.32 states per eV and atom at the Fermi level.", "The resistivity times λ is 11.2 × 10⁻¹⁶ Ω m² in the ab plane and 21.2 along c, with a harmonic mean of 13.3."]}, "run_times": {"this_property": ["r²SCAN single point with band energies (9 atoms, 294 k-points, bands at 56 k-points): 17 s on 4 vCPUs (AMD EPYC).", "r²SCAN single point with band energies, 6 runs (9 atoms, 294 k-points): from 13 s (bands at 320 k-points) to 20 s (bands at 726 k-points) on 16 vCPUs (AMD EPYC), summing to 92 s.", "BoltzTraP2, band interpolation and Boltzmann transport, 4 runs (9 atoms, 7 bands): from 15 s (126 irreducible k-points) to 24 s (56 irreducible k-points) on 4 vCPUs, summing to 77 s.", "Together these used 31 vCPU-minutes."]}}